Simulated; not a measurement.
{"formula": "Cs3RbTl2Br6", "space_group": "C2/m", "property": "electric field gradients and quadrupole couplings", "method": {"name": "r²SCAN+rVV10", "program": "dft", "known_error": "In our tests on 74 crystals, 83 quadrupole couplings of various elements lay typically 10% from the measured ones, and within 25% four times in five, though small ones can be far off."}, "notes": ["The gradients are for atoms at rest. Vzz is the tensor's principal value of largest size. A coupling is the size of eQVzz/h, for the isotope's tabulated quadrupole moment Q (Stone, IAEA, INDC(NDS)-0833, 2021). A site's number counts its element's sites in the structure's order.", "Spin–orbit coupling is left out, which can move the gradients at and beside Tl. In our tests it moved some heavy elements' by next to nothing, and Bi's in Bi₂Se₃ by over half.", "We haven't compared a gradient at Tl with measurement, so the known error doesn't cover it.", "The remaining notes are on the crystal's structure and ground state.", "Without spin–orbit coupling, the gap in r²SCAN+rVV10 of a halide of Tl or Pb is typically about 10% too narrow.", "With spin–orbit coupling a gap in r²SCAN+rVV10 is usually too narrow, so it needn't be nearer the real one than the gap without."], "structure": {"cell": {"a": 8.493, "b": 14.714, "c": 8.515, "beta": 109.43}, "sites": [["Cs", "2a", 0, 0, 0], ["Cs", "4g", 0, 0.3339, 0], ["Rb", "2d", 0, 0.5, 0.5], ["Tl", "4h", 0, 0.1669, 0.5], ["Br", "4i", 0.238, 0, 0.7278], ["Br", "8j", 0.2452, 0.3311, 0.7286]], "relaxed_in": "r²SCAN+rVV10", "starting_structure": "a calculated one from the Alexandria database"}, "values": {"sites": {"Cs1": {"Vzz_1e21_V_per_m2": -3.46, "asymmetry": 0.12, "isotope": "133Cs", "quadrupole_coupling_size_MHz": 0.287, "highest_NQR_line_MHz": 0.061}, "Cs2": {"Vzz_1e21_V_per_m2": -3.23, "asymmetry": 0.01, "isotope": "133Cs", "quadrupole_coupling_size_MHz": 0.268, "highest_NQR_line_MHz": 0.057}, "Rb": {"Vzz_1e21_V_per_m2": 1.78, "asymmetry": 0.02, "isotope": "87Rb", "quadrupole_coupling_size_MHz": 5.75, "highest_NQR_line_MHz": 2.88}, "Tl": {"Vzz_1e21_V_per_m2": 1.97, "asymmetry": 0.03}, "Br1": {"Vzz_1e21_V_per_m2": -2.93, "asymmetry": 0.06, "Vzz_axis": "along its bonds to Cs and Rb", "isotope": "79Br", "quadrupole_coupling_size_MHz": 21.9, "highest_NQR_line_MHz": 11.0}, "Br2": {"Vzz_1e21_V_per_m2": -2.94, "asymmetry": 0.06, "Vzz_axis": "along its bonds to Cs and Rb", "isotope": "79Br", "quadrupole_coupling_size_MHz": 21.9, "highest_NQR_line_MHz": 11.0}}}, "ground_state": {"method": "r²SCAN+rVV10", "program": "dft", "energy_above_hull_meV_per_atom": 40, "magnetic_order": "none"}, "notes_on_the_results": {"notes": ["By Löwdin's projections, Br1's p orbital along the axis of Vzz holds 1.86 electrons, and the two across it 1.80 each on average; Br2's p orbital along the axis of Vzz holds 1.86 electrons, and the two across it 1.81 each on average. These counts move charge from anions to cations, so they compare only between sites with like neighbours, and to about 0.03 electron. In our tests an imbalance of under 0.2 electron followed the gradient poorly."]}, "run_times": {"this_property": ["r²SCAN+rVV10 single point with electric field gradients (12 atoms, 100 k-points): 14 s on 16 vCPUs (Intel Xeon).", "r²SCAN+rVV10 single point (12 atoms, 100 k-points): 15 s on 16 vCPUs (Intel Xeon).", "Together these used 7.7 vCPU-minutes."]}}